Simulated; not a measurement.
{"material": "amorphous C₇₅B₂₀Si₅ at 2.945 g/cm³", "nominal_atomic_percent": {"B": 20.0, "C": 75.0, "Si": 5.0}, "how_its_cells_were_made": "Learned potentials (NEPs) cooled 6 melts of about 100 atoms (starting temperature 4700 to 5000 K) at 11 to 170 K/ps, at the stated density. Of several coolings of each, the amorphous one of lowest energy was annealed by the learned potential PET-MAD. The amorphous ones were 4 from NEP89. VASP, in r²SCAN+rVV10 without spin, then relaxed each glass's atoms at 0 K. Springs hindered gas molecules from forming while it was hot. The density is an input. So fast a quench leaves far more dangling bonds than a real film has, and the composition may really crystallise or unmix.", "cells": 4, "density": {"method": "It's an input.", "g_per_cm3": 2.94}, "pressure": {"method": "The static pressure at that density, in r²SCAN+rVV10 by our DFT code.", "known_error": "It was within 1.5 GPa of VASP's in 19 films. It depends on the quench, and isn't a prediction of a deposited film's stress.", "gpa": 8.5}, "thermal_conductivity": {"method": "Calculated by the harmonic theory of Allen and Feldman, in r²SCAN+rVV10 without spin, by our plane-wave PAW DFT code. That relaxed each cell's atoms again at its volume, to 0.003 eV/Å, and found its force constants by perturbation theory, at 500 eV and the k-point (¼, ¼, ¼). They were interpolated to 4×4×4 wavevectors. The long-ranged forces of the Born charges are left out in every cell, where the filled and empty levels at that k-point, which may be a defect's, lie within 0.5 eV, and the levels there are smeared by 0.05 eV. A mode's diffusivity sums its couplings to the others by the heat flux, and we gave that sum's delta function a Gaussian's standard deviation of 2.6 to 2.7 meV, which is four spacings of the lower half of the modes. The modes have Bose–Einstein statistics, and the structure is frozen at every temperature. Anharmonicity, the long free paths of sound waves, any electrons' heat and a film's interfaces are left out.", "known_error": "It failed its check, and can read far too low. For 17 films of silicon nitride, silicon and carbon at room temperature, it gave a median 0.7 of the measured value, and 0.4 to 1.0 for eight in ten. It told them apart no better than one constant does. Hydrogenated silicon came out at a third of the measured value, and a bulk diamond-like carbon at under a tenth. Three carbon films read 0.8 to 1.5 at room temperature, and 0.4 to 0.9 at 100 K.", "numerical_tests": "In tests on ten networks' cells, more k-points moved the value at 300 K by 1% or less, and the Born charges' forces by up to 3%. Twice the atoms raised silicon's by 11%. VASP's force constants, with our own sum, agreed within about 1% in one cell.", "cautions": ["Some of these results are doubtful; see the notes after them."], "at_300_k_w_per_m_k": 1.82, "its_standard_error_over_the_cells": 0.01, "by_cell_at_300_k_w_per_m_k": {"1": 1.83, "2": 1.81, "3": 1.81, "4": 1.85}, "thermal_diffusivity_at_300_k_mm2_per_s": 0.811, "by_temperature_w_per_m_k": {"100 K": 0.44, "150 K": 0.823, "200 K": 1.2, "250 K": 1.54, "300 K": 1.82, "400 K": 2.24, "500 K": 2.5, "600 K": 2.68}, "notes_on_the_results": {"cautions": ["In every cell, halving or doubling the Gaussian changes the value at 300 K by 10 to 12%.", "In every cell, halving or doubling the Gaussian changes the value at 100 K by 34 to 37%."]}}, "minimum_thermal_conductivity": {"method": "Cahill and Pohl's formula, for comparison, with the speeds of sound from Voigt's averages of VASP's r²SCAN+rVV10 elastic constants. For those a learned potential proposed how the ions follow a strain.", "known_error": "For 17 films, the value at 300 K was a median 0.75 of the measured one, and 0.55 to 1.5 for eight in ten. It told them apart no better than one constant does.", "longitudinal_and_transverse_speeds_km_per_s": [14.0, 8.41], "at_300_k_w_per_m_k": 1.9, "at_high_temperature_w_per_m_k": 4.6}, "thermodynamics": {"method": "Our harmonic sums over the same r²SCAN+rVV10 modes of our DFT code, at constant volume.", "known_error": "They weren't checked against measurements. They leave out anharmonicity, expansion, the glass transition and the configurational entropy.", "heat_capacity_j_per_g_k": {"100 K": 0.0938, "150 K": 0.236, "200 K": 0.409, "250 K": 0.59, "300 K": 0.763, "400 K": 1.06, "500 K": 1.28, "600 K": 1.44}, "vibrational_entropy_at_300_k_j_per_k_and_mole_of_atoms": 5.29, "zero_point_energy_mev_per_atom": 151.0}, "vibrations": {"method": "Our sums over the same harmonic r²SCAN+rVV10 modes and Allen–Feldman diffusivities of our DFT code, with the cells pooled. A participation ratio is 1 where all atoms share a mode's energy equally.", "known_error": "They weren't checked against measurements. In four cells of various glasses, VASP's wavenumbers agreed within about 5 cm⁻¹ (root mean square). So small a cell describes the lowest band poorly, and overstates a localised mode's participation ratio.", "columns": ["per cent of the modes", "their mean diffusivity in mm²/s", "per cent of the conductivity at 300 K", "their mean participation ratio at Γ"], "by_wavenumber_per_cm": {"0 to 100": [0.1, 8.001, 2.2, null], "100 to 200": [1.5, 2.913, 13.8, 0.11], "200 to 300": [4.4, 1.232, 15.3, 0.3], "300 to 400": [6.9, 0.897, 15.8, 0.36], "400 to 500": [8.3, 0.8, 14.6, 0.44], "500 to 600": [9.3, 0.76, 13.0, 0.49], "600 to 700": [9.6, 0.693, 10.0, 0.5], "700 to 800": [9.7, 0.592, 7.0, 0.5], "800 to 900": [9.2, 0.46, 4.0, 0.43], "900 to 1000": [9.3, 0.349, 2.3, 0.37], "1000 to 1100": [9.1, 0.241, 1.2, 0.34], "1100 to 1200": [8.1, 0.157, 0.5, 0.28], "1200 to 1300": [7.3, 0.087, 0.2, 0.21], "1300 to 1400": [4.0, 0.033, 0.0, 0.09], "1400 to 1500": [2.0, 0.008, 0.0, 0.04], "1500 to 1600": [0.8, 0.002, 0.0, 0.03], "1600 to 1700": [0.3, 0.0, 0.0, 0.02], "1700 to 1800": [0.1, 0.0, 0.0, 0.02]}}, "notes_on_the_results": {"remarks": ["2 of the 6 melts ended with crystallites or stacked layers, and are left out."]}, "run_times": ["r²SCAN+rVV10 relaxation, perturbation theory and Allen–Feldman sums in our DFT code, 4 runs (100 atoms): 272 to 305 s each on 16 vCPUs (AMD EPYC)."]}